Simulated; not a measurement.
{"formula": "BiCoTeO6", "space_group": "P-31c", "property": "lattice thermal conductivity", "of": {"temperature_K": 300}, "method": {"name": "the phonons' Boltzmann equation with three-phonon, four-phonon and isotope scattering, and wave-like tunnelling between branches, on forces from r²SCAN+U", "program": "The DFT code, phono3py 4.13 and FourPhonon 1.3, with our own scripts for the force constants", "known_error": "In our test of r²SCAN near 300 K on 44 crystals that are bonded in three dimensions, it lay typically 13% above single crystals' measured values and 50% above polycrystals', and one in ten was off by a factor of 2."}, "notes": ["The crystal is taken as perfectly ordered, and any mixing of its elements on one kind of site, as in a solid solution, would usually lower the conductivity, and greatly if their masses differ widely.", "The conductivity is a mean over directions, for the perfect lattice as it is at 0 K, whether or not that survives to this temperature.", "The force constants were fitted to the forces in 78 randomly displaced supercells, with Born charges found by perturbation theory with r²SCAN+U.", "The strongest bonds set the cubic forces' share, which says little of a loosely held atom.", "The carriers' medians are weighted by the heat that each mode carries, and that of the free path needn't be the product of the other two. These medians follow whichever modes still carry the heat, so more scattering can raise them.", "Branches are counted from the lowest at each wavevector.", "The phonons' mesh has 405 wavevectors, and a listed mode's share of the heat is that of all its equivalent wavevectors together. The modes nearest Γ also stand for the longer waves that the mesh misses, so their shares, and those of the lowest frequencies, depend on the mesh.", "Tunnelling between branches is in the conductivity, and is left out of the shares of the heat and of the medians.", "Wavevectors q are in the reciprocal axes of the conventional cell.", "The vibrations are calculated without spin–orbit coupling, which can shift them with such heavy atoms.", "The remaining notes are on the crystal's structure and ground state.", "In a compound of low-spin Fe, Co or Ni without moments, the gap in r²SCAN+U can be too wide as well as too narrow.", "With spin–orbit coupling a gap in r²SCAN+U is usually too narrow, so it needn't be nearer the real one than the gap without."], "structure": {"cell": {"a": 5.06, "c": 10.075}, "sites": [["Bi", "2b", 0, 0, 0], ["Co", "2c", "1/3", "2/3", 0.25], ["Te", "2d", "2/3", "1/3", 0.25], ["O", "12i", 0.0029, 0.3726, 0.1442]], "relaxed_in": "r²SCAN+U (U = 2.3 eV on Co)", "starting_structure": "a calculated one from the Alexandria database"}, "values": {"conductivity_W_per_m_K": 8.1, "conductivity_by_axis_W_per_m_K": {"a": 9.1, "b": 9.1, "c": 6.1}, "isotopically_pure_conductivity_W_per_m_K": 8.2, "conductivity_in_100_nm_grains_W_per_m_K": 5.8, "conductivity_by_axis_within_one_100_nm_grain_W_per_m_K": {"a": 6.5, "b": 6.5, "c": 4.3}, "frequency_below_which_heat_is_carried_in_100_nm_grains_cm-1": {"50%": 103, "90%": 318}, "percent_of_heat_by_the_lowest_three_branches_in_100_nm_grains": 37, "lattice_thermal_diffusivity_mm2_per_s": 3.3, "isochoric_heat_capacity_MJ_per_m3_K": 2.46, "heat_carriers": {"median_free_path_nm": 26, "median_speed_km_per_s": 2.4, "median_lifetime_ps": 13, "percent_of_heat_capacity_that_carries_half_the_heat": 2.3}, "frequency_below_which_heat_is_carried_cm-1": {"50%": 70, "90%": 286}, "percent_of_heat_by_frequency_cm-1": {"0 to 50": 24, "50 to 100": 38, "100 to 150": 10, "150 to 200": 10, "200 to 250": 5, "250 to 300": 4, "300 to 350": 5, "over 350": 4}, "percent_of_heat_by_branch": {"1": 17, "2": 16, "3": 18, "4": 2, "5": 6, "6": 2, "7 to 54": 38}, "modes_that_carry_the_most_heat": [{"branch": 3, "at": "q = (1/9, 0, 0)", "equivalent_wavevectors": 6, "frequency_cm-1": 52, "speed_km_per_s": 5.8, "lifetime_ps": 36, "percent_of_heat": 8.1}, {"branch": 3, "at": "q = (1/9, 0, 1/5)", "equivalent_wavevectors": 12, "frequency_cm-1": 61, "speed_km_per_s": 5.0, "lifetime_ps": 18, "percent_of_heat": 5.2}, {"branch": 1, "at": "q = (1/9, 0, 1/5)", "equivalent_wavevectors": 12, "frequency_cm-1": 31, "speed_km_per_s": 2.7, "lifetime_ps": 55, "percent_of_heat": 4.4}, {"branch": 2, "at": "q = (1/9, 0, 1/5)", "equivalent_wavevectors": 12, "frequency_cm-1": 34, "speed_km_per_s": 3.2, "lifetime_ps": 38, "percent_of_heat": 4.3}, {"branch": 2, "at": "q = (1/9, 0, 0)", "equivalent_wavevectors": 6, "frequency_cm-1": 31, "speed_km_per_s": 3.4, "lifetime_ps": 30, "percent_of_heat": 2.4}, {"branch": 3, "at": "q = (0, 0, 1/5)", "equivalent_wavevectors": 2, "frequency_cm-1": 33, "speed_km_per_s": 5.0, "lifetime_ps": 42, "percent_of_heat": 1.9}, {"branch": 1, "at": "q = (1/9, 0, 0)", "equivalent_wavevectors": 6, "frequency_cm-1": 23, "speed_km_per_s": 2.4, "lifetime_ps": 49, "percent_of_heat": 1.9}, {"branch": 1, "at": "q = (1/9, 0, 2/5)", "equivalent_wavevectors": 12, "frequency_cm-1": 42, "speed_km_per_s": 2.4, "lifetime_ps": 37, "percent_of_heat": 1.9}], "heat_capacity_weighted_anharmonic_linewidth_percent_of_frequency": 0.86, "cubic_forces_at_classical_thermal_displacements_percent_of_harmonic": 13, "four_phonon_percent_of_heat_carrying_phonons_scattering": 7, "tunnelling_percent_of_conductivity": 4}, "ground_state": {"method": "r²SCAN+U", "program": "dft", "energy_above_hull_meV_per_atom": 0, "magnetic_order": "none"}, "notes_on_the_results": {"notes": ["The conductivity would be 8% higher without four-phonon scattering, and unchanged in the relaxation-time approximation.", "Our own correction for the longest sound waves, which phono3py's mesh samples poorly, gives 12% of the conductivity.", "The grains' walls are taken to scatter every phonon. The conductivity in grains includes 0.32 W/(m K) of tunnelling, which was calculated again with the walls' scattering added to the modes' widths. The values by axis within one grain include tunnelling.", "Tunnelling isn't calculated again for the mean values without four-phonon scattering and with one isotope of each element, but is held at 0.32 W/(m K).", "By the fitted force constants, the lowest optical mode at Γ is 78 cm⁻¹, moving the atoms mostly perpendicular to c, with 99% of its kinetic energy on Bi; and the lowest mode of the waves that double the cell, at M, is 48 cm⁻¹, with 62% of its kinetic energy on Bi, 22% on Te and 12% on O. A mode can be low because its atoms are heavy, so these shares needn't show which atom is held most loosely.", "A separate calculation of its harmonic spectrum, by frozen waves, found no imaginary mode at its own wavevectors."]}, "run_times": {"this_property": ["Drawing of randomly displaced supercells: 1 s on 4 vCPUs (AMD EPYC).", "r²SCAN+U single point, 76 runs: from 9 s (54 atoms, 2×2×2 k-mesh) to 26 s (90 atoms, 2×2×2 k-mesh) on 16 vCPUs, summing to 21 min.", "r²SCAN+U single point, 6 runs (54 atoms, 6 k-points): 23 to 27 s each on 4 vCPUs (AMD EPYC), summing to 2.6 min.", "r²SCAN+U DFPT permittivity and Born charges with their ground state (18 atoms, 75 k-points, further k-points of its own for the field's response): 28 s on 16 vCPUs (AMD EPYC).", "phono3py and FourPhonon, phonon Boltzmann transport with three-phonon scattering and randomly sampled four-phonon processes, after a fit of force constants to given forces (18 atoms, 405 three-phonon q-points): 4.6 min on 16 vCPUs (AMD EPYC).", "Together these used 7.1 vCPU-hours."]}}